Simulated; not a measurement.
{"formula": "CaYIrO6", "space_group": "P-31c", "property": "orbital make-up of the electronic states", "method": {"name": "r²SCAN, with Löwdin's projections of the states", "program": "our DFT code", "known_error": "In our tests on 61 crystals, our DFT code and VASP agreed within 0.05 eV on a centre and 1 point on a share nine times in ten, but another choice of orbitals often changes a share by 10 to 60% of itself, and typically moves a centre by 0.1 eV, or by 0.3 for an early metal's d and 0.7 for a metal's p."}, "notes": ["Our DFT code projects the states on free atoms' orbitals, made orthogonal by Löwdin's method, and our own script averages over energy, so counts and shares are approximate.", "A shell's centre is the mean energy of the middle 80% of its filled states, over all its element's atoms, and its marks are the means around their 10% and 90% points. Its count includes its share of the bonds, so a formally empty shell has one too.", "What a shell has below the lowest energy that is counted, as in the 2s bands of N, O and F, is left out, so its count can be short.", "Energies are from the Fermi level, and states are counted down to −12 eV. A shell may have gaps between its marks, so its centre is a mean and needn't be a level. Weight in a distant band can pull a mark far out, and the centre too.", "Densities of states are of both spins, and are converged to about 5%, except beside narrow peaks and in dips. Those at the Fermi level are averaged over about 0.1 eV, so beside a steep edge they take in its tail.", "The rest of the states lies in shells that aren't named, such as most elements' outer s, or in no orbital, as between the atoms. Most metals' empty p shells aren't projected on, so their neighbours' counts and shares take in part of that weight.", "The empty d shell of Ca is projected on for the shares, and not for the counts.", "The d shells of Ca and Y are wide enough to take in part of the neighbours' states, so their weight in the filled states and at the Fermi level can be too high.", "These states are calculated without spin–orbit coupling, which would split Ir 5d.", "The remaining notes are on the crystal's structure and ground state.", "Without a U, r²SCAN can turn an insulating oxide or halide with moments into a metal.", "The magnetic orders were compared without spin–orbit coupling, which is strong on Ir, and can change which is lowest.", "r²SCAN can give a metal moments that are too large, or that the real one lacks, and can choose the wrong order."], "caution": "The crystal's structure or ground state is in some doubt; see the notes after the results.", "structure": {"cell": {"a": 5.511, "c": 9.372}, "sites": [["Ca", "2b", 0, 0, 0], ["Y", "2c", "1/3", "2/3", 0.25], ["Ir", "2d", "2/3", "1/3", 0.25], ["O", "12i", 0.0471, 0.383, 0.636]], "relaxed_in": "r²SCAN", "starting_structure": "a calculated one from the Alexandria database"}, "values": {"filled_shells": {"Y 4d": {"electrons_per_atom": 1.1, "centre_eV": -3.35, "lower_mark_eV": -6.3, "upper_mark_eV": -1.3}, "Ir 5d": {"electrons_per_atom": 5.8, "centre_eV": -5.81, "lower_mark_eV": -6.7, "upper_mark_eV": -1.3}, "O 2p": {"electrons_per_atom": 4.9, "centre_eV": -2.77, "lower_mark_eV": -6.0, "upper_mark_eV": -1.0}}, "states_at_the_fermi_level_per_eV_per_atom": 0.38, "mean_states_per_eV_per_atom_in_ranges_from_the_fermi_level": {"−1.5 to 0 eV": 0.53, "−0.3 to 0 eV": 0.42, "0 to 0.3 eV": 0.36, "0 to 1.5 eV": 0.3}, "shares_at_the_fermi_level_percent": {"O 2p": 62, "Ir 5d": 33, "Y 4d": 1, "Ca 3d": 1, "the rest": 3}, "states_at_the_fermi_level_per_eV_per_atom_of_its_element": {"Ca 3d": 0.028, "Y 4d": 0.047, "Ir 5d": 1.12, "O 2p": 0.35}}, "ground_state": {"method": "r²SCAN", "program": "our DFT code", "energy_above_hull_meV_per_atom": 119, "magnetic_order": "ferromagnetic"}, "notes_on_the_results": {"notes": ["Within 1.5 eV of the Fermi level the density of states, per eV and atom and averaged over about 0.1 eV, is highest (1.20) at the lower end of that range. Within 1.5 eV of the Fermi level it is lowest (0.000) at the upper end of that range.", "The remaining notes are on the crystal's structure and ground state.", "The Ir ions lie on a symmetry axis and, by a rough count from the net moment, may have their d level partly filled. Uniform strains that split it led to no clearly lower state, but no run started from a Jahn–Teller distortion that alternates from ion to ion. So r²SCAN could have missed a gap that needs such a distortion, or an order of the orbitals or charges."]}, "run_times": {"this_property": ["Our DFT code, r²SCAN single point with density of states, 2 runs (18 atoms, 256 k-points, 1,372-point k-mesh for the density of states, spin-polarised): 44 to 48 s each on 16 vCPUs (AMD EPYC).", "Of these, the runs added for the analysis of the shells (methods run: r²SCAN) used 13 vCPU-minutes.", "Of these, the runs added for the analysis of the Fermi level (methods run: r²SCAN) used 12 vCPU-minutes.", "A calculation may also rest on runs that weren't added for it."]}}